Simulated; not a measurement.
{"formula": "Ca2Rh3CuSb4", "space_group": "P-4m2", "property": "orbital make-up of the electronic states", "method": {"name": "r²SCAN, with Löwdin's projections of the states", "program": "our DFT code", "known_error": "In our tests on 61 crystals, our DFT code and VASP agreed within 0.05 eV on a centre and 1 point on a share nine times in ten, but another choice of orbitals often changes a share by 10 to 60% of itself, and typically moves a centre by 0.1 eV, or by 0.3 for an early metal's d and 0.7 for a metal's p."}, "notes": ["Our DFT code projects the states on free atoms' orbitals, made orthogonal by Löwdin's method, and our own script averages over energy, so counts and shares are approximate.", "A shell's centre is the mean energy of the middle 80% of its filled states, over all its element's atoms, and its marks are the means around their 10% and 90% points. Its count includes its share of the bonds, so a formally empty shell has one too.", "Energies are from the Fermi level, and states are counted down to −12 eV, or −17 for Sb 5s and Sb 5p. A shell may have gaps between its marks, so its centre is a mean and needn't be a level. Weight in a distant band can pull a mark far out, and the centre too.", "Densities of states are of both spins, and are converged to about 5%, except beside narrow peaks and in dips. Those at the Fermi level are averaged over about 0.1 eV, so beside a steep edge they take in its tail.", "The rest of the states lies in shells that aren't named, such as most elements' outer s, or in no orbital, as between the atoms. Most metals' empty p shells aren't projected on, so their neighbours' counts and shares take in part of that weight.", "The empty d shell of Ca is projected on for the shares, and not for the counts.", "The d shell of Ca is wide enough to take in part of the neighbours' states, so its weight at the Fermi level can be too high.", "These states are calculated without spin–orbit coupling, which would split Sb 5p."], "values": {"filled_shells": {"Rh 4d": {"electrons_per_atom": 8.6, "centre_eV": -2.61, "lower_mark_eV": -4.7, "upper_mark_eV": -0.9}, "Cu 3d": {"electrons_per_atom": 9.8, "centre_eV": -3.23, "lower_mark_eV": -4.2, "upper_mark_eV": -2.4}, "Sb 5s": {"electrons_per_atom": 1.6, "centre_eV": -10.1, "lower_mark_eV": -11.6, "upper_mark_eV": -5.3}, "Sb 5p": {"electrons_per_atom": 3.7, "centre_eV": -3.69, "lower_mark_eV": -5.9, "upper_mark_eV": -0.7}}, "states_at_the_fermi_level_per_eV_per_atom": 0.48, "mean_states_per_eV_per_atom_in_ranges_from_the_fermi_level": {"−1.5 to 0 eV": 0.64, "−0.3 to 0 eV": 0.52, "0 to 0.3 eV": 0.5, "0 to 1.5 eV": 0.36}, "shares_at_the_fermi_level_percent": {"Rh 4d": 38, "Sb 5p": 33, "Ca 3d": 13, "Sb 5s": 5, "Cu 3d": 3, "the rest": 9}, "states_at_the_fermi_level_per_eV_per_atom_of_its_element": {"Ca 3d": 0.31, "Rh 4d": 0.61, "Cu 3d": 0.14, "Sb 5s": 0.059, "Sb 5p": 0.4}}, "structure": {"cell": {"a": 4.518, "c": 10.487}, "sites": [["Ca", "2g", 0, 0.5, 0.2419], ["Rh", "1a", 0, 0, 0], ["Rh", "2g", 0, 0.5, 0.6238], ["Cu", "1b", 0.5, 0.5, 0], ["Sb", "1c", 0.5, 0.5, 0.5], ["Sb", "1d", 0, 0, 0.5], ["Sb", "2g", 0, 0.5, 0.8707]], "relaxed_in": "r²SCAN", "starting_structure": "a calculated one from the Alexandria database"}, "ground_state": {"method": "r²SCAN", "program": "our DFT code", "energy_above_hull_meV_per_atom": 89, "magnetic_order": "none"}, "notes_on_the_results": {"notes": ["Within 1.5 eV of the Fermi level the density of states, per eV and atom and averaged over about 0.1 eV, is highest (0.72) at −1.35 eV. Within 1.5 eV of the Fermi level it is lowest (0.26) at +1.05 eV."]}, "run_times": {"this_property": ["Our DFT code, r²SCAN single point with density of states, 2 runs (10 atoms, 256 k-points, 1,575-point k-mesh for the density of states): 33 to 36 s each on 16 vCPUs (AMD EPYC).", "Of these, the runs added for the analysis of the shells (methods run: r²SCAN) used 9.6 vCPU-minutes.", "Of these, the runs added for the analysis of the Fermi level (methods run: r²SCAN) used 8.8 vCPU-minutes.", "A calculation may also rest on runs that weren't added for it."]}}